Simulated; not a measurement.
{"material": "amorphous C₃₅B₃₀N₁₉Si₁₆ at 2.620 g/cm³", "nominal_atomic_percent": {"B": 30.0, "C": 35.0, "N": 19.0, "Si": 16.0}, "how_its_cells_were_made": "Learned potentials (NEPs) cooled 6 melts of about 100 atoms (starting temperature 3800 to 4500 K) at 8.4 to 160 K/ps, at the stated density. Of several coolings of each, the amorphous one of lowest energy was annealed by the learned potential PET-MAD. The amorphous ones were 6 from NEP89. VASP, in r²SCAN+rVV10 without spin, then relaxed each glass's atoms at 0 K. Springs hindered gas molecules from forming while it was hot. The density is an input. So fast a quench leaves far more dangling bonds than a real film has, and the composition may really crystallise or unmix.", "cell": "Number 4 of 6. One cell's values scatter about the glass's.", "atoms_in_the_cell": {"B": 31, "C": 36, "N": 19, "Si": 16}, "structure": {"method": "A learned potential's quench, last relaxed in r²SCAN+rVV10 by our DFT code.", "cubic_cell_side_angstrom": 9.796, "positions_angstrom": {"B": [[1.45, 5.96, 8.52], [8.61, 9.44, 9.67], [1.94, 3.6, 9.4], [7.8, 1.12, 5.36], [6.74, 7.51, 0.49], [2.32, 1.57, 3.48], [3.97, 9.1, 6.65], [7.23, 4.21, 7.54], [4.76, 1.61, 6.16], [0.87, 9.28, 2.9], [8.38, 5.62, 1.97], [4.78, 5.99, 5.29], [8.2, 2.0, 8.87], [8.1, 6.36, 9.31], [1.35, 6.27, 1.31], [5.39, 1.04, 3.56], [4.05, 9.14, 4.06], [2.92, 5.62, 3.45], [0.95, 4.57, 4.72], [4.88, 7.86, 0.78], [6.32, 1.51, 0.72], [8.31, 9.22, 3.47], [1.73, 8.06, 7.21], [4.74, 0.3, 0.77], [8.25, 8.37, 4.95], [8.65, 3.66, 5.2], [3.25, 9.38, 2.46], [7.46, 0.12, 7.56], [6.49, 2.51, 5.31], [7.97, 2.51, 6.32], [6.49, 6.45, 7.07]], "C": [[5.59, 7.37, 9.3], [8.48, 1.71, 1.63], [5.54, 9.4, 4.29], [2.33, 6.22, 5.98], [2.47, 5.35, 1.96], [9.7, 6.59, 2.13], [5.41, 1.08, 9.27], [8.38, 7.86, 0.22], [1.9, 0.51, 2.41], [5.96, 7.46, 1.87], [7.67, 2.39, 0.56], [5.26, 0.21, 6.72], [3.17, 8.28, 7.76], [9.02, 0.41, 1.18], [5.66, 0.86, 1.99], [1.77, 6.82, 9.74], [9.04, 3.2, 3.76], [7.49, 9.33, 6.04], [7.85, 5.91, 7.75], [4.06, 7.12, 7.43], [9.33, 9.09, 2.14], [9.12, 7.82, 1.5], [3.74, 8.91, 1.03], [8.68, 0.56, 8.44], [5.12, 2.17, 4.69], [0.44, 3.84, 3.47], [5.35, 7.01, 7.96], [6.11, 9.49, 5.64], [4.43, 5.37, 3.89], [1.86, 5.83, 4.62], [6.04, 0.49, 7.98], [8.55, 2.02, 3.04], [7.13, 3.82, 5.86], [3.67, 6.34, 6.28], [8.28, 0.93, 3.91], [1.28, 6.59, 7.04]], "N": [[6.1, 3.88, 8.51], [8.78, 6.86, 5.07], [7.38, 5.37, 3.05], [1.33, 2.8, 0.69], [3.95, 2.39, 7.06], [1.12, 4.51, 8.58], [1.17, 2.18, 7.25], [9.79, 4.46, 5.93], [1.1, 8.49, 4.04], [8.37, 3.03, 7.77], [1.57, 0.2, 9.27], [3.4, 8.94, 5.32], [3.41, 3.75, 9.38], [5.37, 4.67, 1.23], [0.98, 9.2, 6.7], [6.17, 6.27, 5.64], [2.98, 2.78, 3.01], [2.05, 1.35, 4.87], [7.99, 5.34, 0.58]], "Si": [[2.56, 8.53, 9.47], [2.49, 2.57, 6.08], [1.8, 9.47, 5.24], [7.43, 5.44, 4.76], [3.8, 5.06, 0.62], [9.33, 6.15, 6.62], [0.64, 0.61, 7.85], [0.25, 3.55, 7.47], [3.92, 3.52, 4.26], [5.74, 5.74, 2.54], [6.76, 4.09, 0.32], [1.72, 3.63, 2.19], [0.44, 6.92, 3.94], [4.68, 2.8, 8.57], [6.45, 8.98, 2.79], [1.14, 1.09, 0.86]]}}, "density": {"method": "It's an input.", "g_per_cm3": 2.62}, "pressure": {"method": "The static pressure at that density, in r²SCAN+rVV10 by our DFT code.", "known_error": "It was within 1.5 GPa of VASP's in 19 films. It depends on the quench, and isn't a prediction of a deposited film's stress.", "gpa": -1.7}, "thermal_conductivity": {"method": "Calculated by the harmonic theory of Allen and Feldman, in r²SCAN+rVV10 without spin, by our plane-wave PAW DFT code. That relaxed the cell's atoms again at its volume, to 0.003 eV/Å, and found its force constants by perturbation theory, at 500 eV and the k-point (¼, ¼, ¼). They were interpolated to 4×4×4 wavevectors, with the long-ranged forces of the Born charges. A mode's diffusivity sums its couplings to the others by the heat flux, and we gave that sum's delta function a Gaussian's standard deviation of 2.2 meV, which is four spacings of the lower half of the modes. The modes have Bose–Einstein statistics, and the structure is frozen at every temperature. Anharmonicity, the long free paths of sound waves, any electrons' heat and a film's interfaces are left out.", "known_error": "It failed its check, and can read far too low. For 17 films of silicon nitride, silicon and carbon at room temperature, it gave a median 0.7 of the measured value, and 0.4 to 1.0 for eight in ten. It told them apart no better than one constant does. Hydrogenated silicon came out at a third of the measured value, and a bulk diamond-like carbon at under a tenth. Three carbon films read 0.8 to 1.5 at room temperature, and 0.4 to 0.9 at 100 K.", "cautions": ["Some of these results are doubtful; see the notes after them."], "at_300_k_w_per_m_k": 1.49, "along_x_y_and_z_at_300_k_w_per_m_k": [1.26, 1.15, 2.06], "by_temperature_w_per_m_k": {"100 K": 0.466, "150 K": 0.8, "200 K": 1.09, "250 K": 1.31, "300 K": 1.49, "400 K": 1.73, "500 K": 1.88, "600 K": 1.98}, "notes_on_the_results": {"cautions": ["In this cell, halving or doubling the Gaussian changes the value at 100 K by 22%."]}}, "dielectric_response": {"method": "Perturbation theory in r²SCAN+rVV10 by our DFT code, on a shifted 2×2×2 mesh, with the ions' part from the harmonic modes at Γ. One soft mode can dominate that part in a cell.", "known_error": "These weren't checked against measurements, and defect levels in a quenched cell's gap can inflate them. In 16 cells the electronic constant was a median 7% above that of a method in VASP, and the static one 11%.", "electronic_dielectric_constant": 9.08, "static_dielectric_constant": 13.9, "mean_born_charges_e": {"B": 1.38, "C": -1.22, "N": -2.72, "Si": 3.3}}, "run_times": ["r²SCAN+rVV10 relaxation, perturbation theory with a field and Allen–Feldman sums in our DFT code (102 atoms): 584 s on 16 vCPUs (AMD EPYC)."]}